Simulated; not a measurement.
{"formula": "Y8C3OS3", "space_group": "R-3m", "property": "orbital make-up of the electronic states", "method": {"name": "r²SCAN, with Löwdin's projections of the states", "program": "our DFT code", "known_error": "In our tests on 61 crystals, our DFT code and VASP agreed within 0.05 eV on a centre and 1 point on a share nine times in ten, but another choice of orbitals often changes a share by 10 to 60% of itself, and typically moves a centre by 0.1 eV, or by 0.3 for an early metal's d and 0.7 for a metal's p."}, "notes": ["Our DFT code projects the states on free atoms' orbitals, made orthogonal by Löwdin's method, and our own script averages over energy, so counts and shares are approximate.", "A shell's centre is the mean energy of the middle 80% of its filled states, over all its element's atoms, and its marks are the means around their 10% and 90% points. Its count includes its share of the bonds, so a formally empty shell has one too.", "What a shell has below the lowest energy that is counted, as in the 2s bands of N, O and F, is left out, so its count can be short.", "Energies are from the Fermi level, and states are counted down to −12 eV. A shell may have gaps between its marks, so its centre is a mean and needn't be a level. Weight in a distant band can pull a mark far out, and the centre too.", "Densities of states are of both spins, and are converged to about 5%, except beside narrow peaks and in dips. Those at the Fermi level are averaged over about 0.1 eV, so beside a steep edge they take in its tail.", "The rest of the states lies in shells that aren't named, such as most elements' outer s, or in no orbital, as between the atoms. Most metals' empty p shells aren't projected on, so their neighbours' counts and shares take in part of that weight.", "The d shell of Y is wide enough to take in part of the neighbours' states, so its weight in the filled states and at the Fermi level can be too high."], "values": {"filled_shells": {"Y 4d": {"electrons_per_atom": 1.8, "centre_eV": -2.93, "lower_mark_eV": -7.3, "upper_mark_eV": -0.5}, "C 2p": {"electrons_per_atom": 3.4, "centre_eV": -2.12, "lower_mark_eV": -2.8, "upper_mark_eV": -1.6}, "O 2p": {"electrons_per_atom": 5.0, "centre_eV": -5.54, "lower_mark_eV": -5.9, "upper_mark_eV": -4.9}, "S 3p": {"electrons_per_atom": 4.7, "centre_eV": -4.78, "lower_mark_eV": -5.7, "upper_mark_eV": -3.3}}, "states_at_the_fermi_level_per_eV_per_atom": 0.32, "mean_states_per_eV_per_atom_in_ranges_from_the_fermi_level": {"−1.5 to 0 eV": 0.2, "−0.3 to 0 eV": 0.26, "0 to 0.3 eV": 0.34, "0 to 1.5 eV": 0.35}, "shares_at_the_fermi_level_percent": {"Y 4d": 87, "C 2p": 5, "S 3p": 3, "the rest": 5}, "states_at_the_fermi_level_per_eV_per_atom_of_its_element": {"Y 4d": 0.53, "C 2p": 0.079, "O 2p": 0.014, "S 3p": 0.046}}, "structure": {"cell": {"a": 7.346, "c": 18.747}, "sites": [["Y", "6c", 0, 0, 0.238], ["Y", "18h", 0.1628, 0.8372, 0.0949], ["C", "9d", 0.5, 0, 0.5], ["O", "3b", 0, 0, 0.5], ["S", "9e", 0.5, 0, 0]], "relaxed_in": "r²SCAN", "starting_structure": "a calculated one from the Alexandria database"}, "ground_state": {"method": "r²SCAN", "program": "our DFT code", "energy_above_hull_meV_per_atom": 34, "magnetic_order": "none"}, "notes_on_the_results": {"notes": ["Within 1.5 eV of the Fermi level the density of states, per eV and atom and averaged over about 0.1 eV, is highest (0.51) at +1.10 eV. Within 1.5 eV of the Fermi level it is lowest (0.053) at −1.20 eV."]}, "run_times": {"this_property": ["Our DFT code, r²SCAN single point with density of states (15 atoms, 6×6×6 k-mesh, 11×11×11 k-mesh for the density of states): 25 s on 16 vCPUs (AMD EPYC)."]}}